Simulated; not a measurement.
{"formula": "CuFe2O4", "space_group": "Imma", "property": "the electronic and static permittivities, Born charges and optical vibrations at Γ", "method": {"name": "the dielectric response, starting from the crystal as relaxed in HSE06", "program": "our DFT code", "run_in": "HSE06", "as_run": ["Our DFT code calculated the response to a field and the vibrations at Γ by perturbation theory in HSE06, for the relaxed crystal, in its magnetic order. The force constants come from a coarser k-mesh than usual, on which soft polar vibrations come out too soft."], "by_quantity": ["birefringence: HSE06, of the electrons alone, at long wavelengths; in size", "refractive index: HSE06, of the electrons alone, at long wavelengths"], "in_general": "Perturbation theory gives the electronic permittivity and, except in most magnets, the Born charges. Where it can't take the ground state's functional, another stands in. Harmonic vibrations give the ions' part. Against measurements, r²SCAN's electronic permittivity was typically 5% off (HSE06's 2%), at worst 31% high or 66% low, and the top frequency 3%. Across 120 crystals, r²SCAN's static permittivity was typically 4% off below 20, and 21% above. Our DFT code gives the electrons' response and force constants. A repeat uses VASP. Our own scripts take slopes where runs give only forces or Berry phases, impose symmetry and sum rules, find the modes, and apply Gonze and Lee's formulas.", "caveats": ["CuFe₂O₄ is a mostly inverse spinel, cubic when quenched and tetragonal when cooled slowly, with Cu and Fe mixed on the octahedral sites. This is an ordered model of the wholly inverse one, in Imma."]}, "notes": ["Our DFT code calculated the response to a field and the vibrations at Γ by perturbation theory in HSE06, for the relaxed crystal, in its magnetic order. The force constants come from a coarser k-mesh than usual, on which soft polar vibrations come out too soft."], "structure": {"cell": {"a": 5.805, "b": 5.76, "c": 8.83}, "sites": [["Cu", "4a", 0, 0, 0], ["Fe", "4c", 0.25, 0.25, 0.25], ["Fe", "4e", 0, 0.25, 0.6099], ["O", "8h", 0, 0.0139, 0.2669], ["O", "8i", 0.232, 0.25, 0.0153]], "relaxed_in": "HSE06", "starting_structure": "a guess, made by putting its elements into the structure of NiFe2O4 from the Materials Project"}, "values": {"electronic_permittivity": 5.45, "static_permittivity": 15.4, "refractive_index": 2.335, "birefringence": 0.158, "lowest_optical_vibration_at_Γ_in_cm⁻¹": 112, "highest_vibration_at_Γ_without_the_longitudinal_shift_in_cm⁻¹": 715, "highest_vibration_at_Γ_with_the_longitudinal_shift_in_cm⁻¹": 715}, "notes_on_the_results": {"notes": ["Electronic permittivity ε∞, with the ions held: 5.59 along a, 5.75 along b and 5.02 along c, with a mean of 5.45. Well below the gap and above the vibrations, the mean gives a refractive index of 2.335, and the birefringence is 0.158.", "Born charges in e, as means over directions: Cu +2.05 (principal values +1.60, +2.16 and +2.38), Fe1 +3.94 (principal values +3.55, +3.67 and +4.60), Fe2 +3.41, O1 −2.51 (principal values −3.58, −2.38 and −1.58), O2 −2.19 (principal values −3.01, −1.86 and −1.68).", "Static permittivity, with the ions free and the cell held: 17.2 along a, 12.8 along b and 16.2 along c, with a mean of 15.4. Of the 9.96 that the ions add to the mean, 2.78 comes from the vibration at 281 cm⁻¹ (kinetic energy 66% O and 30% Fe), 1.84 from that at 309 cm⁻¹ (53% O, 26% Fe and 21% Cu) and 1.08 from that at 336 cm⁻¹ (53% Fe and 38% O). The lowest vibration that adds 0.1 or more is at 135 cm⁻¹ (72% Fe and 22% Cu), and adds 0.24. The polar vibrations' mean frequency, weighted by what each adds and taken over inverse squares, is 304 cm⁻¹.", "Optical vibrations at Γ, without the longitudinal shift, run from 112 to 715 cm⁻¹, and number 39. The lowest one's kinetic energy is 81% Cu and 15% Fe, and the highest one's 100% O. With the field that a long polar wave brings, the polar vibrations reach 711 cm⁻¹ at most, so the highest frequency is still the 715 of one that isn't polar."]}, "run_times": {"this_calculation": ["Our DFT code, HSE06 DFPT Γ-point phonons with their ground state (14 atoms, 3×3×3 k-mesh, spin-polarised): 16 min on 16 vCPUs (AMD EPYC).", "Our DFT code, HSE06 single point (14 atoms, 72 k-points, spin-polarised): 21 s on 16 vCPUs (AMD EPYC).", "Our DFT code, HSE06 DFPT permittivity and Born charges with their ground state (14 atoms, 72 k-points, 288-point k-mesh for the field's response in a reduced basis, 2×2×2 k-mesh for the exact exchange in that response, spin-polarised): 2.3 h on 32 vCPUs (AMD EPYC).", "Together these used 77 vCPU-hours."]}}